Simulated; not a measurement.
{"formula": "UBr3F", "space_group": "C2/m", "property": "magnetic ground state among collinear orders", "method": {"name": "r²SCAN+rVV10", "program": "dft", "known_error": "On compounds of Ce, Yb and the actinides in our tests, it told rightly whether a magnet has a net moment or is an antiferromagnet in 29 of 41, and gave moments to 30 of 43 that have no magnetic order. Its competing phases and elements may have used any of our builds. Put on one zero, their energies agreed within 0.13 meV per atom in nine of ten, but about one magnetic run in fifty ended in another state."}, "notes": ["The moments are spins alone, and a site's is that within a sphere whose radius is about 0.4 of its atom's shortest bond.", "A label such as Br1 counts that element's sites, in the structure's order.", "The values with spin–orbit coupling rest on a further run, with no atom moved and the spins started along c. All the others leave it out. A small change in an actinide's spin doesn't show that the coupling matters little.", "A partly filled 5f shell has several states in r²SCAN, and a calculation can end in one that is up to 0.1 eV per atom above the lowest, with another gap and another ranking of the magnetic orders.", "The moments on uranium are the spins alone, without the orbital moment, which opposes the spin and is usually as large or larger. The real moments on uranium, and their order, may be quite different, or they may vanish.", "r²SCAN puts the filled 5f levels of uranium too high and the empty ones too low, so the real gap may be much wider than r²SCAN's, as it was by 1.5 to 2 eV in our tests of three dioxides.", "With spin–orbit coupling a gap in r²SCAN+rVV10 is usually too narrow, so it needn't be nearer the real one than the gap without."], "caution": "Some of these results are doubtful; see the notes after them.", "values": {"magnetic_order": "ferromagnetic", "kind_of_order_is_decided_in_this_method": false, "net_moment_μB_per_formula_unit": 2.0, "magnetisation_T": 0.16, "site_moments_μB": {"U": 1.57, "Br1": -0.05, "F": -0.04}, "with_spin_orbit": {"sizes_of_spin_moments_μB": {"U": 1.49}, "net_spin_moment_μB_per_formula_unit": 1.92}, "without_it_on_the_same_k_points": {"sizes_of_spin_moments_μB": {"U": 1.57}, "net_spin_moment_μB_per_formula_unit": 2.0}, "list_of_orders": [{"order": "spins opposed in none of the U–U pairs at 4.58 Å, none at 4.64 Å and all at 5.12 Å", "energy_meV_per_magnetic_atom": 0.0}, {"order": "parallel spins", "energy_meV_per_magnetic_atom": 0}, {"order": "spins opposed in none of the U–U pairs at 4.58 Å, half at 4.64 Å and all at 5.12 Å", "energy_meV_per_magnetic_atom": 0.4}, {"order": "spins opposed in none of the U–U pairs at 4.58 Å, half at 4.64 Å and none at 5.12 Å", "energy_meV_per_magnetic_atom": 0.6}, {"order": "spins opposed in all of the U–U pairs at 4.58 Å, none at 4.64 Å and none at 5.12 Å", "energy_meV_per_magnetic_atom": 3.0}]}, "structure": {"cell": {"a": 11.034, "b": 8.849, "c": 7.993, "beta": 131.45}, "sites": [["U", "4i", 0.1655, 0, 0.4217], ["Br", "4i", 0.1853, 0, 0.7896], ["Br", "8j", 0.0481, 0.3067, 0.2958], ["F", "4i", 0.1702, 0, 0.1736]], "relaxed_in": "r²SCAN+rVV10", "starting_structure": "a calculated one from the Alexandria database"}, "ground_state": {"method": "r²SCAN+rVV10", "program": "dft", "energy_above_hull_meV_per_atom": 32}, "notes_on_the_results": {"notes": ["By their coarse meshes of k-points, the list's energies can be several meV off.", "The magnetic order is undecided, since the lowest states are too close to rank with confidence. One of them has opposed spins and no net moment, and the values are for another.", "This is the lowest state found from 19 collinear starts. The list's distances and energies, per U, are from rougher runs with fewer k-points, on the structure relaxed from parallel spins. With the full k-points, and relaxed only where that promised a gain, the best other state lies within 0.1 meV per U of it. The gap depends on the order: in r²SCAN+rVV10 and on the same k-points, another state, with opposed spins and no net moment, has a gap that is 0.08 eV wider. In the rougher runs, an opposed order at +1.1 meV per U has a gap in r²SCAN+rVV10 that is 0.15 eV wider than parallel spins'. The list leaves out further states, from +0.7 up."]}}